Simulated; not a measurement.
{"formula": "TbTaO4", "space_group": "C2/c", "property": "band gap", "method": {"name": "HSE06, without phonons or spin–orbit coupling, but for the values that name the coupling", "program": "our DFT code"}, "notes": ["Real 4f levels can lie within the gap, and absorb light below it.", "Coordinates of k are in the reciprocal axes of the conventional cell.", "The remaining notes are on the crystal's structure and ground state.", "Tb is calculated as trivalent, with its 4f electrons held in the core, so their moment and levels are left out. Its PAW file is pslibrary's, regenerated with an added f projector that was set by agreement with VASP.", "The ground state's values with spin–orbit coupling are our DFT code's without it, plus the changes that VASP finds in r²SCAN, since our DFT code can't add it with our PAW files that hold 4f electrons in the core."], "values": {"band_gap_eV": 5.74, "gap_type": "indirect", "valence_top_at": "Γ", "conduction_bottom_at": "zone-boundary point k = (0, 1, 0)", "least_direct_gap_eV": 5.91, "least_direct_gap_at": "zone-boundary point k = (0, 1, 0)", "band_gap_with_spin_orbit_eV": 5.7, "least_direct_gap_with_spin_orbit_eV": 5.87}, "measured": ["Measured: band gap 4.0 eV (optical transmittance)."], "structure": {"cell": {"a": 7.01, "b": 10.995, "c": 5.07, "beta": 130.61}, "sites": [["Tb", "4e", 0, 0.1313, 0.25], ["Ta", "4e", 0, 0.6017, 0.25], ["O", "8f", 0.1564, 0.2905, 0.6602], ["O", "8f", 0.2421, 0.4686, 0.21]], "relaxed_in": "r²SCAN", "starting_structure": "a calculated one from the Materials Project"}, "ground_state": {"method": "r²SCAN", "program": "our DFT code", "energy_above_hull_meV_per_atom": 0, "band_gap_eV": 4.66, "band_gap_with_spin_orbit_eV": 4.62, "magnetic_order_without_4f_moments": "none"}, "notes_on_the_results": {"notes": ["The gap with spin–orbit coupling is HSE06's, less the 0.04 eV that the coupling takes from the gap in VASP's r²SCAN on this structure. That is only an estimate. The least direct gap with it is estimated in the same way. The coupling can't be added in our DFT code, since our PAW files with 4f electrons in the core are only scalar-relativistic.", "The remaining notes are on the crystal's structure and ground state.", "Tb's filled 4f level can really lie above the anions' bands, and narrow the gap greatly. Tb₂O₃'s measured optical gap is 3.8 eV (quoted by Gillen et al., arXiv:1208.0503), while in our test HSE06 gave 5.1 with Tb's 4f shell frozen."], "on_the_method": {"known_error": "In our tests on 35 oxides of early transition metals to which it gave over 4 eV, HSE06's gap was always wider than the measured one, mostly an edge of absorption, by 1.0 eV on average."}}, "run_times": {"this_property": ["Our DFT code, HSE06 single point with band energies (12 atoms, 45 k-points, bands at 9 k-points): 77 s on 16 vCPUs (AMD EPYC)."]}}